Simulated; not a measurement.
{"formula": "ScMg5Ag4", "space_group": "P4/mmm", "property": "magnetic ground state among collinear orders", "method": {"name": "r²SCAN", "program": "dft", "known_error": "On metals with no moment on V to Ni or in an f shell in our tests, it told rightly whether a magnet has a net moment or is an antiferromagnet in 4 of 7, gave moments to 7 of 18 that have no magnetic order, and made weak magnets' moments several times too large. Its competing phases and elements may have used any of our builds. Put on one zero, their energies agreed within 0.13 meV per atom in nine of ten, but about one magnetic run in fifty ended in another state."}, "notes": ["The moments are spins alone, and a site's is that within a sphere whose radius is about 0.4 of its atom's shortest bond.", "The polarisation is averaged over about 0.1 eV."], "caution": "Some of these results are doubtful; see the notes after them.", "values": {"magnetic_order": "ferromagnetic", "kind_of_order_is_decided_in_this_method": true, "net_moment_μB_per_formula_unit": 0.54, "magnetisation_T": 0.033, "site_moments_μB": {"Sc": 0.35}, "spin_polarisation_at_fermi_level_percent": 19, "list_of_orders": [{"order": "parallel spins", "energy_meV_per_magnetic_atom": 0}, {"order": "no moments", "energy_meV_per_magnetic_atom": 0.5}]}, "structure": {"cell": {"a": 3.271, "c": 17.896}, "sites": [["Sc", "1a", 0, 0, 0], ["Mg", "1d", 0.5, 0.5, 0.5], ["Mg", "2h", 0.5, 0.5, 0.1256], ["Mg", "2h", 0.5, 0.5, 0.3126], ["Ag", "2g", 0, 0, 0.2189], ["Ag", "2g", 0, 0, 0.4064]], "relaxed_in": "r²SCAN", "starting_structure": "a calculated one from the Alexandria database"}, "ground_state": {"method": "r²SCAN", "program": "dft", "energy_above_hull_meV_per_atom": 35}, "notes_on_the_results": {"notes": ["By their coarse meshes of k-points, the list's energies can be several meV off.", "DFT often gives a metal weak moments that the real one lacks, so this one's may not be real.", "This is the lowest state found from seven collinear starts. The list's distances and energies, per Sc, are from rougher runs with fewer k-points, on the structure relaxed from parallel spins. With the full k-points, and relaxed only where that promised a gain, the best other state lies 8.3 meV per Sc higher."]}}